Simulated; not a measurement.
{"formula": "K3NdAc2Se6", "space_group": "C2/m", "property": "relaxed structure and formation energy", "method": {"name": "r²SCAN+rVV10", "program": "our DFT code", "known_error": "On compounds with a large volume per atom in our tests, it missed measured formation enthalpies by 0.06 eV per atom and volumes by 1.7% on average."}, "notes": ["A learned potential took the relaxation's first steps, and DFT finished it. No distortion of lower symmetry was looked for, except any that an order of spins or orbitals brings, so the crystal may be unstable against one.", "The values with spin–orbit coupling rest on a further run, with no atom moved. All the others leave it out. In our tests on six compounds, our DFT code and VASP differed by 0.01 eV per atom on average in the coupling's effect on the formation energy.", "The hull is built from a list of measured and predicted phases of these elements, in the same method. Most of those were relaxed by a learned potential and then loosely by DFT, which in a few left the potential's cell as it was.", "A label such as K1 counts that element's sites, in the structure's order.", "The formation energy is relative to bcc K, double hcp Nd, fcc Ac and trigonal Se.", "Our list of phases has no other structure of this formula, so none was compared.", "Nd is calculated as trivalent, with its 4f electrons held in the core, so their moment and levels are left out. Its PAW file is pslibrary's, regenerated with an added f projector that was set by agreement with VASP.", "Holding 4f in the core leaves false steps in formation energy from one lanthanide to the next. The energy above the hull mostly cancels these steps. A frozen 4f shell overstates the lanthanides' contraction. In our r²SCAN tests against measured cells, insulators' volumes were typically 2% too large with Pr or Nd and 1 to 2% too small with Dy to Tm, against 0.5% too large with Y, La or Lu.", "Actinium has no stable isotope, so this crystal is radioactive.", "The gap in r²SCAN+rVV10 is usually too narrow, but the 4f levels that are left out, above all Pr's and Tb's, can really lie inside a wide gap, and make the real one narrower still.", "With spin–orbit coupling a gap in r²SCAN+rVV10 is usually too narrow, so it needn't be nearer the real one than the gap without.", "Its values with spin–orbit coupling are our DFT code's without it, plus the changes that VASP finds in r²SCAN, since our DFT code can't add it with our PAW files that hold 4f electrons in the core."], "structure": {"cell": {"a": 19.898, "b": 4.471, "c": 9.175, "beta": 105.24}, "sites": [["K", "2a", 0, 0, 0], ["K", "4i", 0.3331, 0, 0.6661], ["Nd", "2c", 0, 0, 0.5], ["Ac", "4i", 0.3353, 0, 0.1703], ["Se", "4i", 0.1557, 0, 0.5916], ["Se", "4i", 0.1725, 0, 0.0693], ["Se", "4i", 0.4962, 0, 0.2777]], "relaxed_in": "r²SCAN+rVV10", "before_relaxation": {"source": "a calculated one from the Alexandria database", "space_group": "C2/m", "cell": {"a": 20.194, "b": 4.505, "c": 9.317, "beta": 105.87}, "sites": [["K", "2a", 0, 0, 0], ["K", "4i", 0.3337, 0, 0.6669], ["Nd", "2c", 0, 0, 0.5], ["Ac", "4i", 0.335, 0, 0.1707], ["Se", "4i", 0.1548, 0, 0.5935], ["Se", "4i", 0.1733, 0, 0.0662], ["Se", "4i", 0.495, 0, 0.2797]]}}, "values": {"formation_energy_eV_per_atom": -2.07, "energy_above_hull_meV_per_atom": 7, "band_gap_eV": 2.57, "gap_is_direct": false, "least_direct_gap_eV": 2.69, "density_g_per_cm3": 5.02, "volume_Å3_per_atom": 32.81, "magnetic_order_without_4f_moments": "none", "formation_energy_with_spin_orbit_eV_per_atom": -2.057, "band_gap_with_spin_orbit_eV": 2.42, "least_direct_gap_with_spin_orbit_eV": 2.56, "dimensions_of_bonding": 3, "is_polar": false, "nearest_neighbours_Å": {"Nd–Se": 2.99, "Ac–Se": 3.09, "K–Se": 3.3}, "neighbours": {"K1": "6 Se (2 at 3.32 and 4 at 3.41 Å) [KSe₆ octahedron, angles 82 to 98°]", "K2": "6 Se (3 at 3.30, 2 at 3.32 and 1 at 3.42 Å) [KSe₆ octahedron, angles 81 to 97°]", "Nd": "6 Se (2 at 2.99 and 4 at 3.01 Å) [NdSe₆ octahedron, angles 84 to 96°]", "Ac": "6 Se at 3.09 to 3.13 Å [AcSe₆ octahedron, angles 85 to 95°]", "Se1": "1 Nd at 2.99 Å, 2 Ac at 3.10 Å and 3 K (2 at 3.30 and 1 at 3.42 Å)", "Se2": "3 Ac (2 at 3.11 and 1 at 3.13 Å) and 3 K at 3.32 Å", "Se3": "2 Nd at 3.01 Å, 1 Ac at 3.09 Å and 3 K (1 at 3.30 and 2 at 3.41 Å)"}, "lowest_mixture_of_other_formulas": [{"formula": "KAcSe2", "space_group": "R-3m", "share_of_atoms": 0.667, "formation_energy_eV_per_atom": -2.096, "structure_is_by_analogy": true}, {"formula": "KNdSe2", "space_group": "R-3m", "share_of_atoms": 0.333, "formation_energy_eV_per_atom": -2.036, "structure_is_by_analogy": true}], "energy_above_that_mixture_meV_per_atom": 7}, "notes_on_the_results": {"notes": ["Through its 6 Se, Nd shares edges with 2 Nd and 4 Ac. Through its 6 Se, Ac shares edges with 2 Nd and 4 Ac. That count leaves out K.", "No moments survive from a start with parallel spins.", "The band gap is indirect, from Γ to the zone-boundary point k = (1, 0, 0). The least direct gap lies at a point near k = (0.68, 0, −0.02). Here k is in the reciprocal axes of the conventional cell.", "In VASP's r²SCAN, the gap with spin–orbit coupling is 2.47 eV, against 2.62 eV without it. Its band edges weren't searched for again with spin–orbit coupling, so its gap with that may be too wide."]}, "run_times": {"relaxation_and_ground_state": ["The learned potential PET-OMat, first guess at the structure, which DFT may not use (12 atoms): 7 s on 4 vCPUs (AMD EPYC).", "Our DFT code, r²SCAN+rVV10 single point (12 atoms, 24 k-points, spin-polarised): 97 s on 4 vCPUs (Intel Xeon).", "Our DFT code, r²SCAN+rVV10 single point (12 atoms, 108 k-points): 33 s on 16 vCPUs (Intel Xeon).", "Our DFT code, r²SCAN+rVV10 relaxation (12 atoms, 24 k-points, 6 steps): 1.9 min on 16 vCPUs (Intel Xeon).", "Our DFT code, r²SCAN+rVV10 single point with band energies, 2 runs (12 atoms, 24 k-points): 26 s (bands at 45 k-points) and 34 s (bands at 75 k-points) on 16 vCPUs (Intel Xeon)."]}}